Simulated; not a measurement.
{"layers_of": "O", "formula": "O", "series": "Only the coverage changes.", "face": "NiSi₂(111)", "about": "Part of a network of reactions for the thermal atomic layer deposition of NiSi2 on itself. The slab was cut from the crystal at rev-vdW-DF2's lattice (a = 5.437 Å), and is 10.9 Å thick, with its lowest 50% of atoms held and Si outermost. In rev-vdW-DF2 it had the lowest surface energy of 18 endings of 9 low-index faces that aren't polar, each in its smallest cell, at chemical potentials midway between those of the film's equilibria with its two neighbouring solids. In rev-vdW-DF2's tests of this slab with Cl, CO and an adatom, a finer k-mesh than the energies' moved an energy of adsorption by up to 0.02 eV (2.5%), a wider cell (where the site was the same) by 0.009 eV (1.1%), and more held layers by 0.01 eV (1.2%), where the percentages are of those energies' mean size.", "method": "Plane-wave PAW DFT in our DFT code. rev-vdW-DF2 made the structures and vibrations, from starts that learned potentials proposed, and r²SCAN+rVV10, optB88-vdW and RPBE are single points on those structures. optB88-vdW is close kin to rev-vdW-DF2, so their agreement shows little. RPBE has no dispersion, so it binds large fragments too weakly, to the slab and to each other. A star marks what is adsorbed. Energies are electronic, with no zero-point energy unless they say so. PET-MAD ran with D3 dispersion. The slab is Ni36Si72, with its lowest 54 atoms held, in a cell of 1.15 nm² by 27.5 Å, with a dipole correction. Its k-mesh is 2×2 shifted for structures and 3×3 shifted for energies, which are extrapolated from a Gaussian smearing of 0.2 eV. Each energy had a search for lower electronic states. rev-vdW-DF2's also tested for a magnet, and the other methods have spin only where it found one. Each layer is the lowest that was found with every copy whole and touching the slab, and with no atom of the slab over about 1.8 Å from its site. It has to repeat with the cell, so an order that doesn't fit is missed. Copies may not come within bonding distance, of about 1.25 single bonds, except by metal, Si or B atoms, or as bare P. Nothing here tests a layer against breaking up, or against a compound of the film.", "known_errors": ["Against 9 binding energies of H, O and small molecules on Ru, Rh and Ir, derived from measurements, the mean absolute error was 0.33 eV (29% of the mean size) in rev-vdW-DF2, 0.49 (43%) in r²SCAN+rVV10, 0.33 (29%) in optB88-vdW and 0.29 (25%) in RPBE. In rev-vdW-DF2, all of them were too strong. RPBE's error is mostly that of NH₃ and two alkanes, which it binds too weakly or not at all. In rev-vdW-DF2, 7 differences between them of over 0.2 eV (0.61 on average) were 25% off, and 100% had the right sign. So rev-vdW-DF2 missed our pass mark (0.2 eV and 25%, with differences under 50% off and 85% right in sign). Trends between faces are barely tested. No measured case had a halogen, a precursor or a large ligand, or was on Mo or a compound.", "Against the 7 densest layers seen in vacuum on Ru and Rh, the mean absolute error was 0.10 of a layer (17% of the mean size) in rev-vdW-DF2, 0.14 (23%) in r²SCAN+rVV10, 0.10 (17%) in optB88-vdW and 0.08 (14%) in RPBE. Ours end where one more molecule binds by under 30 kT, partly at assumed temperatures, and Cl's and Br's were 56% and 31% too dense in rev-vdW-DF2, though slow sticking may limit the measured ones. Against 2 measured falls of binding with coverage on Ru, the mean absolute error was 0.18 eV (41% of the mean size) in rev-vdW-DF2, 0.15 (34%) in r²SCAN+rVV10, 0.18 (40%) in optB88-vdW and 0.07 (16%) in RPBE. So rev-vdW-DF2 met our pass mark (20% in the layers, and 0.2 eV and 50% in the falls). No measured case was of a large ligand, or on Mo or a compound.", "For 42 random fragments and faces, a search twice as long from another seed differed by 0.010 eV a copy on average over 216 counts (4% of their mean change with coverage), and 0.24 at worst, where no atom of the slab had moved by over 0.8 Å. Where one had, it was 0.037 eV a copy on average over 69 counts (11% of their mean change with coverage), and 0.23 at worst.", "In 54 random cases with no spin in the narrower cells, VASP's r²SCAN+rVV10 gave the changes in a copy's mean energy with coverage within 0.011 eV of this program's on average (2.4% of their mean size), and 0.05 eV at worst."], "search": "At each count the learned potential PET-MAD began 64 to 128 relaxations, of ordered and random arrangements and of changes to the lowest. Another learned potential also ranked the lowest, with short anneals. DFT relaxed up to 4 of each count, and a lower one may exist.", "reaction": "½ O2(g) → O*", "how_to_read": "A further copy's energy is the mean for those added since the row before. Structures have z from the clean slab's highest atom. Only the last listed copy vibrates, with everything else still, and it needn't be a typical one.", "clean_face_in_rev-vdW-DF2": {"sides_Å": [[11.53, 0.0], [-5.77, 9.99]], "repeats_of_its_smallest_cell": 9, "work_function_eV": 4.74, "highest_atoms_Å": "Si 0.06 2.19 -1.44; Si -1.87 5.52 -1.44; Si -3.79 8.85 -1.44; Si 3.90 2.19 -1.44; Si 1.98 5.52 -1.44; Si 0.06 8.85 -1.44; Si 7.75 2.19 -1.44; Si 5.82 5.52 -1.44; Si 3.90 8.85 -1.44; Ni 1.98 1.08 -0.72; Ni 0.06 4.41 -0.73; Ni -1.87 7.74 -0.72; Ni 5.82 1.08 -0.72; Ni 3.90 4.41 -0.72; Ni 1.98 7.74 -0.72; Ni 9.67 1.08 -0.72; Ni 7.75 4.41 -0.72; Ni 5.82 7.74 -0.72; Si 5.82 9.96 0.00; Si 9.67 3.30 0.00; Si 7.75 6.63 0.00; Si -1.87 9.96 0.00; Si 1.98 3.30 0.00; Si 0.06 6.63 0.00; Si 1.98 9.96 0.00; Si 5.82 3.30 0.00; Si 3.90 6.63 0.00"}, "layers": [{"copies": 1, "per_nm²": 0.9, "each_further_copy_eV": {"rev-vdW-DF2": -2.49, "r²SCAN+rVV10": -2.5, "optB88-vdW": -2.61, "RPBE": -2.25, "range": "0.36 eV, 15% of their mean size (0.12 eV without RPBE)", "signs": "agree"}, "in_rev-vdW-DF2": {"copies_by_their_bonds": {"O to 1 Si": 1}, "bonds_to_the_slab_Å": {"O–Si": "1.55"}, "mean_bader_charge_e": -1.35, "work_function_eV": 5.47, "largest_move_of_a_slab_atom_Å": 0.17, "the_last_copy's_wavenumbers_cm-1": "95 99 866", "structure_Å": "O 3.88 6.64 1.72"}}, {"copies": 3, "per_nm²": 2.6, "each_further_copy_eV": {"rev-vdW-DF2": -2.67, "r²SCAN+rVV10": -2.61, "optB88-vdW": -2.8, "RPBE": -2.22, "range": "0.58 eV, 23% of their mean size (0.19 eV without RPBE)", "signs": "agree"}, "mean_of_all_copies_eV": {"rev-vdW-DF2": -2.61, "r²SCAN+rVV10": -2.57, "optB88-vdW": -2.73, "RPBE": -2.23}, "in_rev-vdW-DF2": {"copies_by_their_bonds": {"O to 1 Ni and 1 Si": 2, "O to 2 Si": 1}, "bonds_to_the_slab_Å": {"O–Ni": "2.04 to 2.06", "O–Si": "1.60 to 1.73"}, "to_the_nearest_other_copy_Å": "2.89 to 4.20", "mean_bader_charge_e": -1.43, "work_function_eV": 5.4, "largest_move_of_a_slab_atom_Å": 0.77, "the_last_copy_is_bonded": "O to 1 Ni and 1 Si", "the_last_copy's_wavenumbers_cm-1": "179 322 739", "structure_Å": "O 10.71 1.79 1.39; O 7.81 5.39 1.21; O 5.70 9.01 1.01"}}, {"copies": 6, "per_nm²": 5.2, "mean_of_all_copies_eV": {"rev-vdW-DF2": -2.67, "r²SCAN+rVV10": -2.7, "optB88-vdW": -2.79, "RPBE": -2.27}, "in_rev-vdW-DF2": {"copies_by_their_bonds": {"O to 1 Ni and 1 Si": 4, "O to 2 Si": 1, "O to 1 Ni and 2 Si": 1}, "bonds_to_the_slab_Å": {"O–Ni": "2.00 to 2.13", "O–Si": "1.58 to 1.76"}, "to_the_nearest_other_copy_Å": "2.58 to 3.57", "mean_bader_charge_e": -1.42, "work_function_eV": 5.78, "largest_move_of_a_slab_atom_Å": 1.25, "the_last_copy_is_bonded": "O to 1 Ni and 1 Si", "the_last_copy's_wavenumbers_cm-1": "163 288 741", "structure_Å": "O 0.97 3.95 1.01; O 3.56 3.18 1.61; O 6.35 3.64 0.95; O 5.02 1.14 1.02; O 1.90 8.79 1.11; O 9.53 1.97 1.11"}}, {"copies": 9, "per_nm²": 7.8, "mean_of_all_copies_eV": {"r²SCAN+rVV10": -2.89, "optB88-vdW": -2.97, "RPBE": -2.44}, "in_rev-vdW-DF2": {"copies_by_their_bonds": {"O to 1 Ni and 1 Si": 5, "O to 2 Si": 3, "O to 1 Ni and 2 Si": 1}, "bonds_to_the_slab_Å": {"O–Ni": "2.02 to 2.19", "O–Si": "1.59 to 1.74"}, "to_the_nearest_other_copy_Å": "2.63 to 3.62", "copies_under_a_slab_atom": 1, "mean_bader_charge_e": -1.46, "work_function_eV": 5.96, "largest_move_of_a_slab_atom_Å": 1.69, "the_last_copy_is_bonded": "O to 2 Si", "the_last_copy's_wavenumbers_cm-1": "246 548 633", "structure_Å": "O 5.92 4.09 0.36; O -1.13 7.39 1.17; O 1.07 0.64 1.06; O 6.48 1.84 1.93; O 8.97 1.78 1.07; O 1.35 3.94 1.07; O 1.92 9.33 0.98; O 3.96 3.00 1.73; O 3.44 5.69 1.64"}}, {"copies": 12, "per_nm²": 10.4, "mean_of_all_copies_eV": {"rev-vdW-DF2": -2.86, "r²SCAN+rVV10": -2.93, "optB88-vdW": -2.98, "RPBE": -2.43}, "in_rev-vdW-DF2": {"copies_by_their_bonds": {"O to 2 Si": 5, "O to 1 Ni and 1 Si": 5, "O to 1 Ni and 2 Si": 2}, "bonds_to_the_slab_Å": {"O–Ni": "1.97 to 2.15", "O–Si": "1.57 to 1.73"}, "to_the_nearest_other_copy_Å": "2.59 to 2.86", "copies_under_a_slab_atom": 1, "mean_bader_charge_e": -1.5, "work_function_eV": 5.99, "largest_move_of_a_slab_atom_Å": 1.51, "the_last_copy_is_bonded": "O to 2 Si", "the_last_copy's_wavenumbers_cm-1": "253 553 695", "structure_Å": "O 6.46 2.15 1.53; O 4.19 0.37 0.78; O 4.80 9.11 1.69; O 2.98 6.96 1.20; O 1.38 0.37 1.04; O 4.32 3.81 1.23; O 2.77 2.61 -0.53; O 7.74 5.44 1.05; O 1.35 4.09 1.15; O 1.72 9.56 0.98; O 9.11 1.91 1.23; O -3.25 8.11 1.58"}}, {"copies": 13, "per_nm²": 11.3, "mean_of_all_copies_eV": {"rev-vdW-DF2": -3.05, "r²SCAN+rVV10": -3.13, "optB88-vdW": -3.18, "RPBE": -2.62}, "in_rev-vdW-DF2": {"copies_by_their_bonds": {"O to 2 Si": 7, "O to 1 Ni and 1 Si": 4, "O to 1 Ni and 2 Si": 2}, "bonds_to_the_slab_Å": {"O–Ni": "2.02 to 2.19", "O–Si": "1.59 to 1.86"}, "to_the_nearest_other_copy_Å": "2.46 to 2.88", "mean_bader_charge_e": -1.51, "work_function_eV": 5.92, "largest_move_of_a_slab_atom_Å": 1.7, "the_last_copy_is_bonded": "O to 2 Si", "the_last_copy's_wavenumbers_cm-1": "290 499 785", "structure_Å": "O 6.70 2.13 1.81; O 4.86 0.70 1.01; O 5.02 8.29 1.81; O -1.28 6.66 1.77; O 3.36 6.09 0.95; O 0.85 0.38 0.89; O 5.56 4.20 0.52; O 3.75 2.89 1.66; O 7.87 5.61 1.00; O 1.13 3.82 1.06; O 1.80 9.39 1.00; O 9.19 1.57 1.14; O -3.78 8.08 1.84"}}, {"copies": 14, "per_nm²": 12.2, "mean_of_all_copies_eV": {"rev-vdW-DF2": -2.72, "r²SCAN+rVV10": -2.8, "optB88-vdW": -2.84, "RPBE": -2.28}, "in_rev-vdW-DF2": {"copies_by_their_bonds": {"O to 1 Ni and 1 Si": 7, "O to 2 Si": 3, "O to 1 Ni and 2 Si": 3, "O to 1 Si": 1}, "bonds_to_the_slab_Å": {"O–Ni": "1.98 to 2.19", "O–Si": "1.57 to 1.78"}, "to_the_nearest_other_copy_Å": "2.62 to 2.90", "copies_under_a_slab_atom": 1, "mean_bader_charge_e": -1.44, "work_function_eV": 6.51, "largest_move_of_a_slab_atom_Å": 1.53, "the_last_copy_is_bonded": "O to 1 Ni and 1 Si", "the_last_copy's_wavenumbers_cm-1": "179 300 794", "structure_Å": "O 10.06 -0.07 1.32; O 1.26 2.44 1.31; O -4.46 7.93 1.18; O 4.48 7.07 0.84; O -2.81 10.45 1.43; O 8.68 3.56 0.93; O 0.51 5.06 2.21; O -3.06 6.02 -0.17; O 2.92 4.67 1.17; O -0.97 7.29 1.11; O 5.58 2.49 1.00; O 6.46 5.16 1.55; O 1.73 7.07 1.04; O 1.42 10.31 0.96"}}, {"copies": 15, "per_nm²": 13.0, "mean_of_all_copies_eV": {"rev-vdW-DF2": -2.6, "r²SCAN+rVV10": -2.66, "optB88-vdW": -2.73, "RPBE": -2.16}, "in_rev-vdW-DF2": {"copies_by_their_bonds": {"O to 1 Ni and 1 Si": 6, "O to 2 Si": 4, "O to 1 Si": 2, "O to 1 Ni and 2 Si": 2, "O to 3 Si": 1}, "bonds_to_the_slab_Å": {"O–Ni": "1.94 to 2.12", "O–Si": "1.52 to 1.90"}, "to_the_nearest_other_copy_Å": "2.49 to 2.89", "copies_under_a_slab_atom": 3, "mean_bader_charge_e": -1.47, "work_function_eV": 7.06, "largest_move_of_a_slab_atom_Å": 1.62, "the_last_copy_is_bonded": "O to 2 Si", "the_last_copy's_wavenumbers_cm-1": "251 583 608", "structure_Å": "O 2.09 9.39 1.10; O 5.95 3.95 0.92; O 0.35 1.68 1.73; O 4.33 1.72 1.76; O 7.67 6.22 1.94; O 5.82 9.01 1.07; O -2.04 6.38 -0.09; O 0.33 5.61 -0.16; O -0.41 6.78 2.26; O 4.94 6.31 -0.30; O 2.27 3.75 1.11; O 2.83 6.99 1.37; O -2.13 9.07 1.22; O -1.31 4.22 1.31; O 8.25 2.21 1.67"}}], "denser_layers": "With 16 copies DFT's relaxations left no such layer: one of the slab's atoms left its site (2 starts). So the last row is where the search ended, and a real layer may saturate before or after it.", "unevenness": "In rev-vdW-DF2 these counts lie above patches of a thinner and a denser layer: 3 (1.31 eV a cell), 6 (2.23 eV a cell), 9 (1.77 eV a cell), 12 (2.27 eV a cell), 14 (1.24 eV a cell). Either the copies gather into islands, or the denser layer rebuilds the face, or the cell or the search missed a lower arrangement.", "lower_structures": ["In rev-vdW-DF2, with 13 in the cell, a start in which one of the slab's atoms left its site ended 2.25 eV a cell lower, so that layer is at best metastable.", "In rev-vdW-DF2, with 14 in the cell, a start in which one of the slab's atoms left its site ended 4.26 eV a cell lower, so that layer is at best metastable.", "In rev-vdW-DF2, with 15 in the cell, a start in which one of the slab's atoms left its site ended 10.25 eV a cell lower, so that layer is at best metastable."], "whether_the_methods_agree_on_further_copies": {"margin_eV": 0.05, "on_each_member's_sign": {"agree": 2, "disagree": 0}, "on_each_pair's_order": {"agree": 0, "disagree": 0, "too_close_to_tell": 1}}, "doubts": ["Some of these results are doubtful; see the notes after them."], "notes_on_the_results": {"doubts": ["With 6, 9, 12, 13, 14, 15 in the cell, atoms of the slab move by up to 1.7 Å, which the listed structures don't show. So those energies include a lifting of atoms or a rebuilding of the face, which wasn't searched for itself. They can lie several eV a cell above the lowest, so no further copy's energy is listed between such a row and the next."]}, "run_times": ["a search for a fragment's layers with the learned potential PET-MAD (126 atoms): 10,019 s on 16 vCPUs (AMD EPYC).", "anneals by molecular dynamics, and relaxations with a learned potential, and not DFT, 9 runs (109 to 124 atoms): 35 to 107 s each on one shared H100.", "relaxations with a learned potential, and not DFT, 9 runs (109 to 124 atoms): 1 to 3 s each on one shared H100.", "rev-vdW-DF2 relaxation of a slab in our DFT code, 29 runs (108 to 124 atoms): 33 to 808 s each on 16 vCPUs (AMD EPYC, Intel Xeon).", "rev-vdW-DF2 single point on a slab in our DFT code, with a search for lower electronic states, 10 runs (108 to 123 atoms): 26 to 551 s each on 16 vCPUs (AMD EPYC).", "r²SCAN+rVV10 single point on a slab in our DFT code, with a search for lower electronic states, 9 runs (108 to 123 atoms): 128 to 288 s each on 16 vCPUs (AMD EPYC).", "optB88-vdW single point on a slab in our DFT code, with a search for lower electronic states, 9 runs (108 to 123 atoms): 47 to 103 s each on 16 vCPUs (AMD EPYC, Intel Xeon).", "RPBE single point on a slab in our DFT code, with a search for lower electronic states, 9 runs (108 to 123 atoms): 45 to 73 s each on 16 vCPUs (AMD EPYC).", "rev-vdW-DF2 force constants of an adsorbate by finite differences in our DFT code, 8 runs (109 to 123 atoms): 142 to 247 s each on 16 vCPUs (AMD EPYC, Intel Xeon)."]}